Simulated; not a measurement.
{"formula": "BaPdCuIn", "space_group": "R3m", "property": "relaxed structure and formation energy", "method": {"name": "r²SCAN", "program": "dft", "known_error": "On alloys and other crystals with few anions or none in our tests, it missed measured formation enthalpies by 0.05 eV per atom and volumes by 1.5% on average. Its competing phases and elements may have used any of our builds. Put on one zero, their energies agreed within 0.13 meV per atom in nine of ten, but about one magnetic run in fifty ended in another state."}, "notes": ["A learned potential took the relaxation's first steps, and DFT finished it. No distortion of lower symmetry was looked for, except any that an order of spins or orbitals brings, so the crystal may be unstable against one.", "The hull is built from a list of measured and predicted phases of these elements, in the same method. Most of those were relaxed by a learned potential and then loosely by DFT, which in a few left the potential's cell as it was.", "In our tests the cohesive energies of 22 transition metals missed by 0.4 eV per atom on average, and a compound carries its elements' errors in proportion.", "The states at the Fermi level are averaged over about 0.1 eV.", "The formation energy is relative to bcc Ba, fcc Pd (ferromagnetic in r²SCAN, unlike the real metal; the moments lower that metal by about 10 meV per Pd atom), fcc Cu and tetragonal In.", "Our list of phases has no other structure of this formula, so none was compared."], "structure": {"cell": {"a": 4.622, "c": 16.728}, "sites": [["Ba", "3a", 0, 0, 0], ["Pd", "3a", 0, 0, 0.1897], ["Cu", "3a", 0, 0, 0.813], ["In", "3a", 0, 0, 0.5024]], "relaxed_in": "r²SCAN", "before_relaxation": {"source": "a calculated one from the Alexandria database", "space_group": "R3m", "cell": {"a": 4.666, "c": 16.869}, "sites": [["Ba", "3a", 0, 0, 0], ["Pd", "3a", 0, 0, 0.1916], ["Cu", "3a", 0, 0, 0.8112], ["In", "3a", 0, 0, 0.5028]]}}, "values": {"formation_energy_eV_per_atom": -0.449, "energy_above_hull_meV_per_atom": 66, "cohesive_energy_eV_per_atom": 3.56, "band_gap_eV": 0.0, "states_at_fermi_level_per_eV_per_atom": 0.57, "unenhanced_sommerfeld_coefficient_mJ_per_K2_per_mol_of_atoms": 1.35, "density_g_per_cm3": 6.8, "volume_Å3_per_atom": 25.79, "magnetic_order": "none", "dimensions_of_bonding": 3, "is_polar": true, "nearest_neighbours_Å": {"Pd–In": 2.69, "Cu–In": 2.7, "Ba–Cu": 3.13}, "neighbours": {"Ba": "4 Cu (1 at 3.13 and 3 at 3.62 Å), 4 Pd (1 at 3.17 and 3 at 3.59 Å) and 6 In (3 at 3.83 and 3 at 3.89 Å)", "Pd": "3 In at 2.69 Å, 3 Cu at 2.77 Å and 4 Ba (1 at 3.17 and 3 at 3.59 Å)", "Cu": "3 In at 2.70 Å, 3 Pd at 2.77 Å and 4 Ba (1 at 3.13 and 3 at 3.62 Å)", "In": "3 Pd at 2.69 Å, 3 Cu at 2.70 Å and 6 Ba (3 at 3.83 and 3 at 3.89 Å) [distorted icosahedron]"}, "lowest_mixture_of_other_formulas": [{"formula": "BaPdIn", "space_group": "C2/m", "share_of_atoms": 0.75, "formation_energy_eV_per_atom": -0.687, "structure_is_from": "Alexandria"}, {"formula": "Cu", "share_of_atoms": 0.25}], "energy_above_that_mixture_meV_per_atom": 66}, "notes_on_the_results": {"notes": ["No lower state came from starting with parallel spins."]}, "run_times": {"relaxation_and_ground_state": ["The learned potential PET-MAD, first guess at the structure, which DFT may not use (4 atoms): 11 s on 4 vCPUs (Intel Xeon).", "r²SCAN single point, 4 runs (4 atoms): from 8 s (320 k-points, light settings) to 13 s (320 k-points, spin-polarised, light settings) on 4 vCPUs (AMD EPYC), summing to 42 s.", "r²SCAN relaxation (4 atoms, 432 k-points, 4 steps): 15 s on 4 vCPUs (AMD EPYC).", "r²SCAN relaxation (4 atoms, 2,646 k-points, 5 steps): 23 s on 16 vCPUs (AMD EPYC).", "r²SCAN single point with band energies (4 atoms, 500 k-points, bands at 208 k-points): 18 s on 4 vCPUs (AMD EPYC).", "Together these used 12 vCPU-minutes."]}}